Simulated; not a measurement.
{"formula": "C8H4FN3O3", "space_group": "P-1", "property": "Bader charges", "method": {"name": "r²SCAN+rVV10, with Bader's analysis of the density", "program": "our DFT code", "known_error": "In our tests on over 100 crystals, our DFT code's and VASP's mean charges of an element differed by 0.01 e in the median, and by about 0.3 e at most, in perchlorates, where our DFT code's match a calculation with all the electrons."}, "notes": ["Sites are numbered by element in the order of the structure's list, and are given only where an element's atoms differ by 0.05 e or more.", "A Bader charge is not an oxidation state: in a salt it's usually smaller, and in an alloy it also counts how the atoms share the space.", "Our own script averages the atoms' charges, and gives any maximum of the density on a bond between two like atoms of a non-metal or metalloid to those atoms.", "The remaining notes are on the crystal's structure and ground state.", "In a crystal of molecules, the gap in r²SCAN+rVV10 was typically 35 to 45% narrower than by G₀W₀ in our tests."], "structure": {"cell": {"a": 5.507, "b": 8.113, "c": 8.624, "alpha": 80.34, "beta": 89.39, "gamma": 80.54}, "sites": [["C", "2i", 0.0018, 0.1282, 0.2784], ["C", "2i", 0.0278, 0.2097, 0.1175], ["C", "2i", 0.0986, 0.3568, 0.8103], ["C", "2i", 0.0949, 0.7372, 0.155], ["C", "2i", 0.127, 0.8116, 1.0014], ["C", "2i", 0.2171, 0.3085, 0.083], ["C", "2i", 0.2507, 0.3806, 0.9265], ["C", "2i", 0.3341, 0.2657, 0.3407], ["H", "2i", 0.1577, 0.1038, 0.4983], ["H", "2i", 0.2737, 0.885, 0.9734], ["H", "2i", 0.3926, 0.4583, 0.8951], ["H", "2i", 0.4491, 0.2847, 0.4355], ["O", "2i", 0.1449, 0.9696, 0.6793], ["O", "2i", 0.2635, 0.6667, 0.4047], ["O", "2i", 0.3996, 0.8635, 0.2422], ["N", "2i", 0.1625, 0.1658, 0.3835], ["N", "2i", 0.2631, 0.7573, 0.2755], ["N", "2i", 0.3681, 0.3375, 0.1974], ["F", "2i", 0.1404, 0.4251, 0.6635]], "relaxed_in": "r²SCAN+rVV10", "starting_structure": "a measured one from the Crystallography Open Database"}, "values": {"mean_charges_e": {"C": 0.52, "H": 0.25, "O": -0.73, "N": -0.77, "F": -0.67}, "charges_of_unlike_sites_e": {"C1": 1.47, "C2": 0.01, "C3": 0.58, "C4": 0.31, "C5": 0.03, "C6": 0.5, "C7": 0.04, "C8": 1.22, "H1": 0.54, "H2": 0.15, "H3": 0.15, "H4": 0.17, "O1": -1.23, "O2": -0.47, "O3": -0.49, "N1": -1.35, "N2": 0.35, "N3": -1.29}, "mean_basin_volumes_Å3": {"C": 8.3, "H": 4.7, "O": 16.5, "N": 12.1, "F": 15.2}}, "ground_state": {"method": "r²SCAN+rVV10", "program": "our DFT code", "energy_above_hull_meV_per_atom": 382, "magnetic_order": "none"}, "notes_on_the_results": {"notes": ["The remaining notes are on the crystal's structure and ground state.", "Its volume ends 7% smaller than in the measured structure from which it began. The calculation leaves out thermal and zero-point expansion."]}, "run_times": {"this_property": ["Our DFT code, r²SCAN+rVV10 single point with Bader charges (38 atoms, 112 k-points): 23 s on 16 vCPUs (AMD EPYC)."]}}